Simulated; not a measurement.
{"formula": "As2Te3", "space_group": "C2/m", "property": "a calculation that gave no result", "of": {"calculation": "a search for hops corrected by DFT", "settings": {"ion": "Te", "by": "interstitial", "charge": 0, "directions": 1}}, "method": {"name": "a search for hops corrected by DFT, for the crystal as relaxed in r²SCAN+rVV10", "program": "UPET 0.3.1, and the DFT code"}, "notes": ["The remaining notes are on the crystal's structure and ground state.", "Without spin–orbit coupling, a narrow gap in r²SCAN+rVV10 of a compound of Sb, Te, Hg or Tl can be too wide as well as too narrow.", "With spin–orbit coupling a gap in r²SCAN+rVV10 is usually too narrow, so it needn't be nearer the real one than the gap without."], "structure": {"cell": {"a": 14.624, "b": 4.022, "c": 9.994, "beta": 94.77}, "sites": [["As", "4i", 0.1179, 0, 0.4386], ["As", "4i", 0.295, 0, 0.8586], ["Te", "4i", 0.1284, 0, 0.9681], ["Te", "4i", 0.2787, 0, 0.336], ["Te", "4i", 0.465, 0, 0.712]], "relaxed_in": "r²SCAN+rVV10", "starting_structure": "a measured one from the Crystallography Open Database"}, "ground_state": {"method": "r²SCAN+rVV10", "program": "dft", "energy_above_hull_meV_per_atom": 0, "magnetic_order": "none"}, "notes_on_the_results": {"notes": ["No barrier is given for interstitial Te in a neutral cell, since DFT didn't settle the saddle in 10 steps from the learned potential's structure. The search ran in the learned potential PET-MAD, in a supercell of 50 atoms that repeats every 10.0 Å, with the crystal's lattice held. The supercell is neutral, but its interstitial may pass charge to the crystal's bands, and a real one may be charged. As the potential relaxes it in this supercell, without DFT, the interstitial can rest in several forms. Form A is a pair of Te atoms 2.73 Å apart that share one Te3 site. Form B, which is 0.05 eV higher, is a pair of Te atoms 2.64 Å apart that share one Te3 site. Form C, which is 0.38 eV higher, is a pair of Te atoms 2.68 Å apart that share one Te1 site. Form D, which is 0.43 eV higher, is at (0.08, 0.00, 0.57), with 1 As at 2.53 Å, 1 more As at 2.97 Å and 4 Te at 3.13 to 3.31 Å (1 atom of As has moved 1.2 Å). In r²SCAN+rVV10, form A is the lowest, and form B is 0.17 eV higher. Energies are counted from the interstitial's lowest form, and the potential's values, in the same supercell, are in brackets. Those, and the lengths of the hops, come from structures that the potential relaxed and DFT didn't. The interstitial's hops calculated in r²SCAN+rVV10 are one from form A to form A, in which 3 atoms move together, by 1.86, 1.15 and 1.15 Å, with its saddle at 0.15 eV (0.11); one from form A to form A, in which the interstitial only turns in place, 2 atoms moving by 1.93 and 1.93 Å, at 0.21 eV (0.12); one from form A to form A, in which 3 atoms move together, by 2.83, 1.62 and 1.15 Å, at 0.44 eV (0.12). DFT's steps broke off before they had settled the saddle at 0.44 eV, so that energy is only the last step's, and is no result. The potential's own energies, on structures that it relaxed and DFT didn't, give 0.12 eV in this supercell. Taken as they stand, DFT's give a path along b at 0.21 eV. That figure comes from a run that broke down, so it is no result. For such a defect a potential can be much farther from DFT than for a simple ion in a salt. In the supercell the potential has 0.12 eV for the saddle that limits its own easiest path, and on the same structures, with no atom moved, a second potential, PET-OMat, has −0.03 eV."]}, "run_times": {"this_calculation": ["The learned potential PET-MAD, relaxations and nudged elastic bands for an interstitial's hops (51 atoms, at least 29 paths, minima and saddles relaxed again with 301 atoms): 31 min on 16 vCPUs (Intel Xeon).", "The learned potential PET-MAD, finite-difference Hessian to precondition DFT's steps, 5 runs (51 atoms): 33 to 43 s each on 4 vCPUs (AMD EPYC), summing to 3.1 min.", "r²SCAN+rVV10 single point, 21 runs (51 atoms, 3 k-points, spin-polarised): 23 to 39 s each on 16 vCPUs, summing to 9.7 min.", "Together these used 11 vCPU-hours."]}}